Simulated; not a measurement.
{"film": "amorphous In–Ga–Zn oxide (In:Ga:Zn = 1:1:4)", "defect": "one added H", "series": "Added H atoms in amorphous In–Ga–Zn oxide (In:Ga:Zn = 1:1:4), from site to site", "method": "Plane-wave PAW DFT in our DFT code, at the one k-point (¼, ¼, ¼) and at the film's own fixed lattice. r²SCAN found the structures, with the middle of a smooth cutoff at 330 eV in the searches and then at 540 eV. HSE06, DD-PBE0 and HISS are single points at those structures, at 510 eV. DD-PBE0 has 1/ε∞ = 0.272 of exact exchange, by the film's calculated ε∞, and HISS is a double range-separated hybrid. An even number of electrons was relaxed without spin, and then tested for a lower magnetic state in r²SCAN, but in the hybrids only at saddles with a narrow gap. \"HSE06, relaxed\" is no single point, but has each structure converged again in HSE06. At each charge DFT relaxed starting structures about the site, and for a full shell that stayed there a learned potential proposed more. The lowest form at the site was taken, which needn't be the lowest in the cell. Where hops were searched, it then settled, step by step, into any lower minimum that it reaches with its electrons kept, either over less than 0.2 eV or, if that minimum is no hop away, by a way no higher than its lowest hop. Values are for the settled form unless they say otherwise. H was searched throughout one sphere, of radius 3.5 Å about an O, so its forms lie at different places. At +1 it's a hydroxyl. At −1 it was searched as H⁻ on metal, and separately as a hydroxyl beside two electrons that metals trap within 4.2 Å of the H, and a level takes the lower of those in each method unless it says otherwise. That second search mostly began by drawing two metals together as the O between them made way. It had no learned potential, hops or settling, so how fast its form arises is unknown, and charge 0 wasn't started from it. A formation energy has the Fermi level at the conduction edge, counts O from ½O₂ and H from ½H₂ at rest, and has Kumagai and Oba's correction for a charge's images. A level (q/q′) is the Fermi level at which those charges tie. Levels are counted from the same method's conduction edge in the perfect cell, with its atoms at rest, so a negative one is in the gap and a positive one in the band. That edge is at Γ, from a 2×2×2 mesh. Electrons that spread over more than a quarter of the atoms are the band's, and give no value. Atoms' shares and charges, lengths and harmonic wavenumbers are r²SCAN's. A free energy adds the ideal gas and three modes for each atom that comes or goes, and no other change in the film's vibrations or edges. To see whether the glass itself had relaxed, each full shell's form was undone, with any missing O put back in the best of up to 25 holes. A form one hop away wasn't, and may include such a gain. It's the end of one of the lowest few hops, and others may end lower. In, Ga and Zn count as bonded to O within 2.65, 2.35 and 2.5 Å, and to H within 2.45, 2.2 and 2.25. A bond to O is broken or made if it passes that by 0.15 Å on both sides. Coordinates are in Å from the O, the vacant site, the H or the middle of two H.", "film's_making": "The film is modelled by 6 cubic, periodic and stoichiometric cells of 156 atoms, with no surface and no hydrogen of their own. A learned potential cooled each from a melt, at 10 K/ps from 1,900 to 700 K, at no pressure. 2 more of this film's cells were dropped for beginning to crystallise. r²SCAN relaxed the cells to zero pressure, though a cube keeps a shear stress of about 1 GPa, and aged them: it put a vacancy (neutral, and +2) or a proton at each O, or a hydride beside each metal atom, relaxed, undid that and relaxed again, and kept any form that was over 0.04 eV lower with no O–O or metal–metal bond. A wider search can still find lower ones. A sputtered or ALD film isn't made so, and its structure may differ.", "known_errors": "At 34 sites r²SCAN's search was repeated with twice the effort and another seed. Of their 60 forms, 49 kept their energy within 0.05 eV. Seven came out lower, by up to 0.4 eV (about 30% of r²SCAN's gap), and four higher, by up to 0.75. Forms in five compositions were relaxed again in cells eight times as large, in r²SCAN at the lower cutoff and with no new search. Some bare vacancies then gave their electrons to the band, and fell by 0.4 to 1.5 eV (30% of r²SCAN's gap or more), so the small cell can hold forms that a film wouldn't. They were all three neutral ones whose filled level lay within 0.3 eV of the conduction edge, three of 13 from there to 0.7, and seven of nine at +1 within 0.6, but none of 13 deeper forms. With electrons kept at the defect, 39 levels moved by 0.05 eV (root mean square; 4% of that gap), and 81 formation energies by 0.06, but 20 others, in which more than five atoms move over 0.5 Å, by 0.18 (15%). At the same structures, 16 r²SCAN levels differed in VASP by 0.04 eV, and 40 formation energies by 0.07 (root mean squares; 3 and 5% of the gap). From each method's conduction edge, 29 levels lay on average 0.57 eV higher in r²SCAN than in the RPA with G₀W₀'s edge, and 0.40 higher in HSE06 (19 and 14% of G₀W₀'s gap). DD-PBE0's and HISS's differed from the RPA's by 2 and 5% of it (root mean squares), though their gaps are 17% wider. Those tests were made before the hydroxyl was searched at −1. With about twice the starts its energy stayed within 0.05 eV at 17 of 24 sites, fell at six, by up to 0.3 eV (about 25% of r²SCAN's gap), and rose at one, by 0.4. A site then also starts from the whole cell's other minima, which lowered about one in eight, by a median of 0.3 eV and up to 1.2. Others may be missed by as much. In cells eight times as large, 20 forms with two electrons trapped beside one H were relaxed again too. Five of the nine whose filled level lay over r²SCAN's conduction edge or within 0.3 eV of it gave them to the band, but none of 11 deeper ones. With their electrons kept, their levels moved by 0.05 eV (root mean square; 3% of r²SCAN's gap). With the hydroxyl, 13 r²SCAN levels differed in VASP by 0.02 eV (2% of the gap), and 11 lay on average 0.57 eV over the RPA's, HSE06's 0.36 over, DD-PBE0's 0.04 under and HISS's 0.06 over (19, 12, 1 and 2% of G₀W₀'s gap). The correction for images puts its whole charge at the H, which by a model of two point charges lowers its level by about 0.02 eV.", "lab_check": "We found no measured thermodynamic level or formation energy of this defect in an amorphous film, so those and their trends with composition are unchecked. r²SCAN and HSE06 make H a shallow donor in crystalline ZnO, In₂O₃ and β-Ga₂O₃, as H or muonium is observed to be, while DD-PBE0 and HISS put its (+1/−1) level 0.3 eV under β-Ga₂O₃'s conduction edge. In dense amorphous InGaZnO₄ each method makes the lowest H⁺ stabler than the lowest H⁻ up to the conduction edge, in all eight cells, and in HSE06 no neutral atom was stable at any of 58 sites, as measured carriers and muons imply. A hydroxyl beside two trapped electrons, which was searched after that check, is stabler than the cell's lowest H⁺ at the edge in one of them in DD-PBE0 and HISS, and in none in r²SCAN or HSE06. With no bar set, H⁻'s filled level there (at the 50 or so sites where it stood out from the valence band) was on average 27% shallower in HSE06 than a measured state that grows with H but may be OH's, and 3 to 6% deeper in HISS and DD-PBE0. Five of hydrogen's harmonic wavenumbers in crystalline ZnO and In₂O₃ were 5.3% from measured ones in r²SCAN (root mean square, with the stretches' anharmonicity taken out), which just misses our bar of 5%. HSE06's gap of amorphous InGaZnO₄ is 21% under measured ones, and DD-PBE0's and HISS's are 8 to 9% over.", "cell": {"atoms": "In12 Ga12 Zn48 O84", "side_Å": 12.43, "film's_density_g/cm³": 5.7}, "site": "cell 2, site 146, an O that was chosen at random, apart from its cell's others", "cell's_gap_eV": {"r²SCAN": 1.26, "HSE06": 2.4, "DD-PBE0": 3.3, "HISS": 3.3, "HSE06, relaxed": 2.43}, "calculated_static_permittivity_in_the_correction": 12.2, "charges": [{"charge": "+1", "starting_structures": "56, of which 14 went to another place or bonding", "hydrogen_is": "a hydroxyl", "hydrogen": [{"nearest_O_Å": 0.998, "next_O_Å": 1.59, "between_those_O_Å": 2.58, "nearest_O's_metals": "Zn at 2.07 Å (4 O), In at 2.22 Å (5 O)", "Bader_charge_e": 0.61}], "from_the_chosen_site_Å": 1.38, "film's_change": {"furthest_move": "O by 1.94 Å", "move_over_0.5_Å": "9 O and 4 Zn", "bonds_broken": "2 In–O and 6 Zn–O", "bonds_made": "1 In–O and 6 Zn–O"}, "atoms_within_3.5_Å_xyz": "H 0.00 0.00 0.00; O -0.74 -0.65 -0.14; O 1.30 0.83 0.36; Zn 0.04 -2.00 -1.51; In -1.27 -1.01 1.99; O -0.56 2.37 -1.01; Ga 0.88 1.51 2.02; O -0.96 1.06 2.31; In 2.72 -0.63 -0.04; Zn 1.51 2.19 -1.10; In -1.31 1.00 -2.41; O 1.99 -2.09 -1.38; O -0.92 -1.01 -2.91; In -1.74 2.65 0.92; O 2.67 0.83 -2.05; O 2.40 -1.75 1.83", "H's_wavenumbers_cm⁻¹": [3030, 1227, 982], "formation_energy_eV": {"r²SCAN": -1.26, "HSE06": -1.21, "DD-PBE0": -0.87, "HISS": -1.11, "HSE06, relaxed": -1.17}, "of_which_the_images'_correction_in_r²SCAN_eV": 0.08}, {"charge": "0", "searched_without": "any start from the hydroxyl beside trapped electrons, which with one electron may be a form too, and the lowest", "starting_structures": "2, of which 1 trapped their charge elsewhere in the film and 1 gave electrons to the conduction band", "no_form": "r²SCAN found none here, and the hybrids weren't tried."}, {"charge": "−1", "searched_as": "H⁻ on metal", "starting_structures": "45, of which 7 went to another place or bonding and 9 gave electrons to the conduction band", "hydrogen_is": "H on metal", "hydrogen": [{"nearest_O_Å": 2.091, "its_metals": "Ga at 1.53 Å (3 O), In at 2.32 Å (5 O)", "Bader_charge_e": -0.41}], "from_the_chosen_site_Å": 2.43, "film's_change": {"furthest_move": "O by 1.73 Å", "move_over_0.5_Å": "9 O and 2 Zn", "bonds_broken": "3 In–O, 1 Ga–O and 5 Zn–O", "bonds_made": "2 In–O, 1 Ga–O and 5 Zn–O"}, "atoms_within_3.5_Å_xyz": "H 0.00 0.00 0.00; Ga 0.89 0.79 -0.96; O -0.41 -1.85 0.89; In -1.60 -1.41 -0.91; Zn -0.40 -0.53 2.37; O -2.49 0.35 -0.08; Zn 1.63 -1.74 0.88; O -0.12 2.38 -1.07; O 2.66 0.84 -0.36; O 1.03 0.12 -2.64; O 1.68 -0.38 2.31; O -0.70 1.44 2.53; Zn -2.11 1.77 1.34; O 2.17 -2.20 -0.91; Ga 2.79 0.84 1.51; In -2.23 1.79 -1.69; O -1.98 -0.17 -2.70", "H's_wavenumbers_cm⁻¹": [2114, 683, 574], "formation_energy_eV": {"r²SCAN": 0.86, "HSE06": 0.63, "DD-PBE0": 0.22, "HISS": 0.1, "HSE06, relaxed": 0.6}, "of_which_the_images'_correction_in_r²SCAN_eV": 0.1}, {"charge": "−1", "searched_as": "a hydroxyl beside two trapped electrons", "starting_structures": "99, of which 53 gave electrons to the conduction band, 5 went to another place or bonding and 4 trapped their charge elsewhere in the film", "hydrogen_is": "a hydroxyl", "hydrogen": [{"nearest_O_Å": 1.004, "next_O_Å": 1.61, "between_those_O_Å": 2.61, "nearest_O's_metals": "In at 2.27 Å (6 O), In at 2.32 Å (6 O), In at 2.44 Å (5 O)", "Bader_charge_e": 0.61}], "trapped_electrons": {"of_the_highest_filled_level": "Ga with 3 O has 26% (and gains 0.76 e), In with 5 O has 6% (and gains 0.14 e)", "closest_of_those_metals": "Ga–In at 2.96 Å, against 3.15 in the perfect film"}, "from_the_chosen_site_Å": 1.51, "film's_change": {"furthest_move": "O by 1.78 Å", "move_over_0.5_Å": "9 O and 2 Zn", "bonds_broken": "3 In–O, 1 Ga–O and 6 Zn–O", "bonds_made": "2 In–O, 1 Ga–O and 5 Zn–O"}, "atoms_within_3.5_Å_xyz": "H 0.00 0.00 0.00; O -1.00 0.01 -0.01; O 1.59 0.17 0.19; Ga 1.33 0.62 2.00; In -0.96 0.38 -2.30; In -0.90 -1.32 2.02; O 0.08 2.10 -1.58; In -1.60 1.89 1.12; Zn 1.98 1.62 -1.15; O -0.04 -2.86 0.76; O 0.46 2.35 1.80; O -0.52 -1.65 -2.66; Zn 0.41 -2.83 -1.41; O -1.94 0.43 2.66; In 3.09 -1.22 -0.13", "H's_wavenumbers_cm⁻¹": [2916, 1227, 1010], "trapped_electrons'_Kohn–Sham_level_eV": {"r²SCAN": 0.3, "HSE06": -0.08, "DD-PBE0": -0.83, "HISS": -0.38, "HSE06, relaxed": -0.35}, "formation_energy_eV": {"r²SCAN": 0.83, "HSE06": 0.61, "DD-PBE0": 0.25, "HISS": 0.37, "HSE06, relaxed": 0.55}, "of_which_the_images'_correction_in_r²SCAN_eV": 0.1, "relaxed_at_+1,_in_r²SCAN_at_the_lower_cutoff": {"over_the_form_given_at_+1_eV": 0.96, "film's_furthest_atom_from_its_first_place_Å": 1.66}}], "level_(+1/−1)_from_the_conduction_edge_eV": {"r²SCAN": 1.04, "HSE06": 0.91, "DD-PBE0": 0.54, "HISS": 0.6, "HSE06, relaxed": 0.86}, "that_level_with_each_form_at_−1_eV": {"searched as H⁻ on metal": {"r²SCAN": 1.06, "HSE06": 0.92, "DD-PBE0": 0.54, "HISS": 0.6, "HSE06, relaxed": 0.88}, "searched as a hydroxyl beside two trapped electrons": {"r²SCAN": 1.04, "HSE06": 0.91, "DD-PBE0": 0.56, "HISS": 0.74, "HSE06, relaxed": 0.86}}, "stable_charge_at_the_conduction_edge,_before_any_hop": {"r²SCAN": "+1", "HSE06": "+1", "DD-PBE0": "+1", "HISS": "+1", "HSE06, relaxed": "+1"}, "those_methods_agree_on_it": true, "notes": ["In the first form at −1, the film doesn't go back once the defect is undone, but in r²SCAN stays 0.62 eV over where it began.", "In the second form at −1, in r²SCAN and HSE06, the highest filled level lies over the conduction edge or within 0.3 eV of it, so in a larger cell the band may take its electrons.", "In the second form at −1, the film doesn't go back once the defect is undone, but in r²SCAN stays 0.62 eV over where it began."], "note_on_the_runs": "A run of rough relaxations has up to four, with the time of all and the steps of the longest.", "run_times": ["rough r²SCAN relaxations of a search, in our DFT code, 33 runs (156 to 157 atoms): 28 to 499 s each on 8 vCPUs (AMD EPYC, Intel Xeon).", "relaxations with a learned potential, and not DFT, 2 runs (157 atoms): 6 s each on one shared H100.", "r²SCAN relaxation and single point, in our DFT code, 7 runs (156 to 157 atoms): 155 to 354 s each on 8 vCPUs (AMD EPYC, Intel Xeon).", "single points in HSE06, DD-PBE0, HISS, with the search for lower states, in our DFT code, 3 runs (156 to 157 atoms): 35 to 55 s each on one H200.", "HSE06 relaxation and single point, in our DFT code, 3 runs (156 to 157 atoms): 18 to 41 s each on one H200.", "r²SCAN force constants by finite differences, in our DFT code, 3 runs (157 atoms): 250 to 590 s each on 8 vCPUs (AMD EPYC, Intel Xeon).", "the molecule H₂ in each method, in our DFT code (2 atoms): 51 s on one H200.", "rough r²SCAN relaxations of a search, in our DFT code, 27 runs (156 to 157 atoms): 91 to 3,480 s each on 4 vCPUs (AMD EPYC, Intel Xeon).", "single points in HSE06, DD-PBE0, HISS, with the search for lower states, in our DFT code (157 atoms): 42 s on one H100.", "HSE06 relaxation and single point, in our DFT code (157 atoms): 31 s on one H100.", "single points in r²SCAN, HSE06, DD-PBE0, HISS, with the search for lower states, in our DFT code (156 atoms): 108 s on one H200.", "single points in HSE06, with the search for lower states, in our DFT code (156 atoms): 43 s on one H200."]}